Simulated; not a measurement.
{"formula": "Hg2In2ThI6", "space_group": "C2/m", "property": "orbital make-up of the electronic states", "method": {"name": "r²SCAN+rVV10, with Löwdin's projections of the states", "program": "our DFT code", "known_error": "In our tests on 61 crystals, our DFT code and VASP agreed within 0.05 eV on a centre and 1 point on a share nine times in ten, but another choice of orbitals often changes a share by 10 to 60% of itself, and typically moves a centre by 0.1 eV, or by 0.3 for an early metal's d and 0.7 for a metal's p."}, "notes": ["Our DFT code projects the states on free atoms' orbitals, made orthogonal by Löwdin's method, and our own script averages over energy, so counts and shares are approximate.", "A shell's centre is the mean energy of the middle 80% of its filled states, over all its element's atoms, and its marks are the means around their 10% and 90% points. Its count includes its share of the bonds, so a formally empty shell has one too.", "Energies are from the valence-band top, and states are counted down to −12 eV, or −17 for Hg 5d, In 5s, In 5p, Th 6d and I 5p. A shell may have gaps between its marks, so its centre is a mean and needn't be a level. Weight in a distant band can pull a mark far out, and the centre too.", "The shares of the highest filled and the lowest empty state are means over any states that are degenerate with them. Those within 0.3 eV can differ, since a flatter band nearby can outweigh that state.", "In reality the 5f states of Th are much changed by spin–orbit coupling and by correlation, which are left out, so their figures are only a rough guide.", "The d shell of Th is wide enough to take in part of the neighbours' states, so its weight in the filled states can be too high.", "The f shell of Th is empty in the free atom, so its count is mixed in from other states, and its weight in the filled states depends much on the projection.", "r²SCAN puts the empty f levels of Th too low, so their share of the lowest empty states can be too high.", "The remaining notes are on the crystal's structure and ground state.", "The gap of a halide in r²SCAN+rVV10 is typically 25 to 35% too narrow, by our tests.", "With spin–orbit coupling a gap in r²SCAN+rVV10 is usually too narrow, so it needn't be nearer the real one than the gap without."], "caution": "Some of these results are doubtful; see the notes after them.", "values": {"filled_shells": {"Hg 5d": {"electrons_per_atom": 10.0, "centre_eV": -4.61, "lower_mark_eV": -4.7, "upper_mark_eV": -4.5}, "In 5s": {"electrons_per_atom": 2.0, "centre_eV": -2.82, "lower_mark_eV": -4.6, "upper_mark_eV": -0.4}, "In 5p": {"electrons_per_atom": 1.0, "centre_eV": null, "lower_mark_eV": null, "upper_mark_eV": -1.2}, "Th 6d": {"electrons_per_atom": 2.3, "centre_eV": null, "lower_mark_eV": null, "upper_mark_eV": -0.8}, "Th 5f": {"electrons_per_atom": 0.6, "centre_eV": -1.45, "lower_mark_eV": -2.7, "upper_mark_eV": -0.3}, "I 5p": {"electrons_per_atom": 5.2, "centre_eV": -2.07, "lower_mark_eV": -3.5, "upper_mark_eV": -0.8}}, "shares_within_0.3_eV_of_the_valence_band_top_percent": {"I 5p": 37, "In 5s": 12, "Th 6d": 4, "Th 5f": 3, "In 5p": 2, "the rest": 42}, "shares_within_0.3_eV_of_the_conduction_band_bottom_percent": {"In 5p": 60, "Th 5f": 23, "I 5p": 5, "Th 6d": 1, "the rest": 11}, "shares_of_the_highest_filled_state_percent": {"I 5p": 48, "In 5s": 8, "Th 5f": 8, "In 5p": 1, "the rest": 34}, "shares_of_the_lowest_empty_state_percent": {"In 5p": 66, "Th 5f": 19, "I 5p": 5, "the rest": 10}}, "structure": {"cell": {"a": 7.643, "b": 16.268, "c": 8.764, "beta": 119.4}, "sites": [["Hg", "4g", 0, 0.1782, 0], ["In", "4h", 0, 0.3281, 0.5], ["Th", "2c", 0, 0, 0.5], ["I", "4i", 0.2247, 0, 0.2881], ["I", "8j", 0.2748, 0.1354, 0.741]], "relaxed_in": "r²SCAN+rVV10", "starting_structure": "a calculated one from the Alexandria database"}, "ground_state": {"method": "r²SCAN+rVV10", "program": "our DFT code", "energy_above_hull_meV_per_atom": 98, "magnetic_order": "none"}, "notes_on_the_results": {"notes": ["Part of In 5p lies far down, among the s bands, which pull its lower mark down to −12.1 eV, and can pull its centre too, which comes out at −3.49 eV, so neither is given as a value.", "Part of Th 6d lies far down, among the s bands, which pull its lower mark down to −11.1 eV, and can pull its centre too, which comes out at −3.32 eV, so neither is given as a value.", "The rest of the states lies in shells that aren't named, such as most elements' outer s, or in no orbital, as between the atoms. At the valence-band top it is so large that the named shells are a poor description. Most metals' empty p shells aren't projected on, so their neighbours' counts and shares take in part of that weight.", "These states are calculated without spin–orbit coupling, which would split Hg 5d, I 5p, In 5p, Th 5f and Th 6d.", "The remaining notes are on the crystal's structure and ground state.", "The crystal's relaxation moved far from the starting structure.", "The crystal's strongest bonds, judged by their lengths, formed layers before its relaxation, and now form a three-dimensional network."]}, "run_times": {"this_property": ["Our DFT code, r²SCAN+rVV10 single point with density of states (11 atoms, 4×4×4 k-mesh, 648-point k-mesh for the density of states): 66 s on 16 vCPUs (Intel Xeon)."]}}